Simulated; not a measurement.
{"formula": "LuBi2O4Cl", "space_group": "P4/mmm", "property": "spin–orbit splittings at the band edges", "method": {"name": "r²SCAN with spin–orbit coupling", "program": "dft", "known_error": "In our tests on 11 semiconductors with no atom heavier than tellurium, r²SCAN's split-off energies were typically 5% under the measured ones (in Carrier and Wei, arXiv:cond-mat/0403409), while its gaps are usually too narrow, and its spin splittings have had only one test against measurement (Sakano et al., arXiv:1205.3005)."}, "notes": ["The bands, and so the gap, were made self-consistent with spin–orbit coupling, with no atom moved.", "The crystal has an inversion, which with time reversal keeps every level twofold, so no band's spins are split.", "r²SCAN puts lutetium's filled 4f level too high, so it may form the valence top here or mix into it, where a real crystal's doesn't.", "The remaining notes are on the crystal's structure and ground state.", "The gap in r²SCAN is typically 20 to 30% too narrow, by our tests.", "With spin–orbit coupling a gap in r²SCAN is usually too narrow, so it needn't be nearer the real one than the gap without."], "values": {"r²SCAN_gap_without_the_coupling_eV": 1.83, "r²SCAN_gap_with_the_coupling_eV": 1.64, "valence_top_at": "M", "conduction_bottom_at": "Γ", "valence_spin_splitting_meV": 0, "valence_spin_splitting_coefficient_α_eV_Å": 0, "conduction_spin_splitting_meV": 0, "conduction_spin_splitting_coefficient_α_eV_Å": 0}, "structure": {"cell": {"a": 3.83, "c": 8.951}, "sites": [["Lu", "1a", 0, 0, 0], ["Bi", "2h", 0.5, 0.5, 0.2757], ["O", "4i", 0, 0.5, 0.1503], ["Cl", "1b", 0, 0, 0.5]], "relaxed_in": "r²SCAN", "starting_structure": "a measured one from the Crystallography Open Database"}, "ground_state": {"method": "r²SCAN", "program": "dft", "energy_above_hull_meV_per_atom": 0, "magnetic_order": "none"}, "notes_on_the_results": {"notes": ["Without the coupling, neither edge is a threefold level that lies clear of the other bands, so no split-off energy is given."]}, "run_times": {"this_property": ["r²SCAN+SOC single point with band energies (8 atoms, 72 k-points, with a search for the band edges over many further k-points): 8 s on 16 vCPUs (AMD EPYC)."]}}